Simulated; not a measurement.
{"material": "amorphous Hf₅₁Si₄₉ oxynitride with 20% N", "family": "amorphous high-κ oxides", "design": {"base": "Hf", "second": "Si", "second_percent": 49, "third": null, "third_percent": 0, "fourth": null, "fourth_percent": 0, "nitrogen": 20}, "nominal_atomic_percent": {"Hf": 18.1, "N": 12.9, "O": 51.61, "Si": 17.39}, "method": "One cell of this glass, which learned potentials quenched from the melt and DFT then relaxed. One cell's values scatter about the glass's. Springs kept the hot anions from pairing. So fast a quench leaves more disorder than a real glass has, and the composition may really crystallise or unmix. VASP then calculated the cells in r²SCAN+rVV10 at one k-point, without spin. A cell counts as relaxed if no force is over 0.15 eV/Å. A learned potential proposes how the ions follow a strain or a field, and directions in which it slides are pinned. That can leave one cell's modulus a fifth too high. The moduli are Voigt's averages, an upper bound. Neighbours are counted within 1.32 times the cation's usual distance to its three nearest anions, and their means are over the cations. The mean bond length averages each kind of bond's median. The formation energy is from the elements' crystals and molecules, whose runs had their own cutoff and k-meshes, with no correction. The electrons' responses are plain r²SCAN's. The spectrum is of independent electrons on a finer mesh, with the empty bands raised by HSE06's shift. Tauc's line is fitted where α is 30,000 to 200,000 per cm, and no gap is given where it ends well below the cells' lowest transitions. The index is at 633 nm, from ε∞ in a finite field, with that spectrum's dispersion.", "check_against_measurements": {"summary": "Against measurements on dense films and bulk glasses of oxides and oxynitrides, this method's mean error, and its root-mean-square error in a change, were: density 1% low and 5% (45 cases); Young's modulus 18% low and 21% (29 cases); index 1% high and 3% (34 cases); dielectric constant κ 3% low and 37% (76 cases); Tauc gap 13% low and 23% (31 cases, and 1 with no value). Over amorphous materials of all sorts, they were 1% high and 2% for 50 bond lengths, and 1% high and 13% for 53 coordination numbers. No formation energy or thermal conductivity was compared.", "properties": {"density": {"bar": "met", "least_change_taken_as_resolved": "12%"}, "Young's modulus": {"bar": "missed, with an error in a change of 21% (23% among films), against a bar of 11% and 64% for predicting no change", "least_change_taken_as_resolved": "26%"}, "refractive index": {"bar": "missed, with an error in a change of 4.1% among films, against a bar of 3.5% and 19% for predicting no change", "least_change_taken_as_resolved": "7%"}, "dielectric constant κ": {"bar": "missed, with an error in a change of 37% (45% among films), against a bar of 15% and 90% for predicting no change", "least_change_taken_as_resolved": "57%"}, "Tauc gap": {"bar": "missed, with an error in a change of 23%, against a bar of 9% and 39% for predicting no change", "least_change_taken_as_resolved": "26%"}, "mean bond length": {"bar": "missed, with an error in a change of 2.7% among films, against a bar of 2% and 22% for predicting no change", "least_change_taken_as_resolved": "4%"}, "mean coordination number": {"bar": "missed, with an error in a change of 13% (15% among films), against a bar of 10% and 69% for predicting no change", "least_change_taken_as_resolved": "17%"}}}, "atoms_in_the_cell": {"Hf": 19, "N": 14, "O": 53, "Si": 18}, "density_g_per_cm3": 6.007, "youngs_modulus_gpa": 113.148, "mean_coordination": 5.0, "mean_bond_length_angstrom": 1.929, "formation_energy_ev_per_atom": -2.865, "bulk_modulus_gpa": 94.748, "shear_modulus_gpa": 43.486, "failures": [], "structure_from_the_learned_potential": {"cubic_cell_side_angstrom": 11.113, "positions_angstrom": {"Hf": [[2.699, 4.056, 0.233], [2.143, 10.571, 7.053], [9.401, 0.465, 6.943], [1.328, 9.67, 1.41], [3.481, 1.037, 10.254], [2.572, 6.088, 3.314], [9.297, 9.831, 3.478], [0.484, 3.702, 2.915], [5.541, 5.978, 2.023], [0.227, 1.181, 0.517], [1.247, 2.395, 8.073], [0.45, 0.994, 4.559], [6.326, 8.687, 10.972], [3.873, 0.958, 4.136], [5.762, 2.666, 1.611], [8.533, 1.811, 3.816], [9.471, 8.586, 0.455], [8.551, 4.284, 0.927], [5.942, 1.348, 6.835]], "N": [[4.624, 2.677, 5.347], [9.553, 0.184, 4.872], [5.387, 9.355, 4.258], [10.371, 2.461, 3.765], [5.497, 6.823, 0.141], [4.344, 0.08, 5.929], [10.965, 3.995, 8.201], [7.39, 10.884, 6.985], [2.19, 2.278, 4.216], [3.065, 9.899, 3.013], [8.425, 5.145, 7.527], [10.97, 9.965, 10.975], [0.557, 0.967, 6.673], [6.064, 8.47, 6.415]], "O": [[10.082, 4.472, 2.005], [7.694, 5.855, 1.903], [2.159, 0.184, 0.329], [7.967, 10.155, 0.237], [8.368, 8.292, 2.244], [1.477, 5.425, 1.681], [1.273, 10.198, 5.008], [4.063, 2.46, 0.494], [6.714, 6.991, 3.833], [8.018, 7.763, 10.581], [4.178, 7.344, 2.867], [9.521, 4.458, 10.366], [5.866, 4.205, 3.337], [4.484, 10.173, 10.368], [0.479, 0.302, 2.391], [8.206, 8.771, 4.755], [2.375, 3.39, 6.787], [10.289, 6.767, 6.289], [9.964, 4.288, 5.612], [8.387, 8.069, 7.619], [9.341, 1.424, 0.485], [2.24, 2.721, 9.885], [6.442, 3.06, 7.781], [5.233, 0.73, 8.672], [7.129, 2.531, 5.088], [10.742, 9.038, 2.363], [2.713, 0.826, 8.372], [3.968, 4.91, 10.135], [0.659, 5.362, 4.216], [8.245, 0.187, 2.495], [6.133, 5.483, 8.805], [3.865, 4.884, 1.854], [7.798, 2.86, 2.191], [10.239, 6.576, 8.891], [9.058, 2.379, 7.174], [1.139, 2.857, 1.179], [6.18, 4.887, 5.997], [9.738, 10.361, 8.479], [6.387, 9.327, 8.912], [9.378, 6.35, 3.928], [6.653, 1.293, 0.465], [3.166, 8.78, 5.672], [0.978, 5.415, 10.388], [1.619, 7.75, 3.838], [1.132, 9.702, 8.474], [4.051, 9.545, 7.745], [6.297, 4.367, 0.302], [10.415, 6.839, 0.641], [5.307, 1.295, 2.911], [0.236, 0.994, 9.547], [3.199, 4.873, 4.69], [1.778, 7.789, 0.732], [5.531, 9.214, 1.606]], "Si": [[6.761, 4.634, 7.548], [4.68, 9.477, 5.955], [9.253, 6.697, 7.59], [10.398, 5.735, 5.035], [0.841, 6.493, 0.568], [4.557, 9.026, 2.839], [3.034, 3.369, 5.33], [9.601, 3.9, 7.166], [4.994, 10.238, 8.849], [5.928, 3.691, 4.891], [5.488, 5.421, 10.297], [10.692, 5.097, 9.454], [7.23, 9.214, 7.432], [2.263, 9.114, 4.332], [8.185, 6.894, 3.049], [11.092, 10.462, 9.347], [8.02, 0.537, 0.839], [6.638, 8.375, 4.806]]}}, "structure_relaxed_by_dft": {"cubic_cell_side_angstrom": 11.095, "positions_angstrom": {"Hf": [[2.69, 4.049, 0.242], [2.129, 10.537, 7.04], [9.398, 0.466, 6.941], [1.335, 9.645, 1.4], [3.48, 1.044, 10.23], [2.567, 6.091, 3.3], [9.272, 9.805, 3.474], [0.488, 3.703, 2.926], [5.528, 5.98, 2.038], [0.239, 1.191, 0.527], [1.245, 2.385, 8.066], [0.439, 0.991, 4.531], [6.312, 8.665, 10.943], [3.862, 0.954, 4.121], [5.751, 2.673, 1.61], [8.49, 1.79, 3.806], [9.447, 8.563, 0.446], [8.537, 4.272, 0.918], [5.929, 1.361, 6.823]], "N": [[4.597, 2.685, 5.344], [9.53, 0.187, 4.859], [5.392, 9.33, 4.267], [10.336, 2.43, 3.707], [5.467, 6.811, 0.156], [4.357, 0.087, 5.913], [10.948, 3.995, 8.169], [7.369, 10.873, 6.97], [2.162, 2.307, 4.199], [3.094, 9.919, 3.017], [8.409, 5.146, 7.516], [10.964, 9.934, 10.963], [0.543, 0.94, 6.676], [6.056, 8.44, 6.427]], "O": [[10.057, 4.47, 2.014], [7.682, 5.832, 1.903], [2.159, 0.172, 0.322], [7.962, 10.128, 0.217], [8.338, 8.277, 2.236], [1.466, 5.419, 1.682], [1.284, 10.198, 4.992], [4.045, 2.453, 0.512], [6.7, 6.965, 3.83], [7.996, 7.721, 10.559], [4.174, 7.351, 2.864], [9.536, 4.424, 10.353], [5.865, 4.184, 3.322], [4.467, 10.138, 10.36], [0.508, 0.289, 2.39], [8.197, 8.744, 4.762], [2.353, 3.383, 6.777], [10.291, 6.758, 6.288], [9.937, 4.281, 5.585], [8.388, 8.069, 7.608], [9.333, 1.408, 0.48], [2.227, 2.709, 9.88], [6.413, 3.077, 7.775], [5.223, 0.731, 8.672], [7.097, 2.514, 5.097], [10.705, 9.027, 2.326], [2.702, 0.82, 8.35], [3.957, 4.889, 10.114], [0.669, 5.378, 4.213], [8.222, 0.165, 2.482], [6.116, 5.506, 8.784], [3.847, 4.884, 1.869], [7.791, 2.843, 2.177], [10.231, 6.573, 8.889], [9.026, 2.376, 7.144], [1.155, 2.856, 1.198], [6.168, 4.896, 5.977], [9.72, 10.329, 8.471], [6.383, 9.316, 8.904], [9.371, 6.351, 3.921], [6.629, 1.285, 0.466], [3.158, 8.772, 5.665], [0.992, 5.401, 10.363], [1.611, 7.779, 3.777], [1.136, 9.67, 8.464], [4.053, 9.535, 7.729], [6.284, 4.359, 0.296], [10.396, 6.816, 0.644], [5.318, 1.301, 2.938], [0.241, 0.984, 9.539], [3.203, 4.891, 4.687], [1.793, 7.769, 0.717], [5.564, 9.201, 1.614]], "Si": [[6.742, 4.647, 7.533], [4.681, 9.459, 5.965], [9.244, 6.694, 7.587], [10.387, 5.734, 5.028], [0.842, 6.478, 0.561], [4.574, 9.026, 2.839], [3.016, 3.382, 5.319], [9.579, 3.898, 7.147], [4.989, 10.22, 8.846], [5.905, 3.688, 4.886], [5.471, 5.422, 10.275], [10.688, 5.085, 9.431], [7.226, 9.205, 7.423], [2.277, 9.117, 4.314], [8.173, 6.876, 3.04], [11.076, 10.431, 9.34], [8.003, 0.528, 0.829], [6.629, 8.342, 4.821]]}}, "run_times": ["melt and quench on the learned potential PET-MAD-S 1.6 (with VASP's single points, to correct its pressure), 6 runs (96 to 104 atoms): 5,054 to 6,719 s each on 4 vCPUs (AMD EPYC).", "r²SCAN+rVV10 relaxation in VASP, 6 runs (96 to 104 atoms): 227 to 620 s each on 16 vCPUs (AMD EPYC, Intel Xeon).", "r²SCAN response to a field in VASP, 4 runs (96 to 104 atoms): 728 to 1,705 s each on 16 vCPUs (AMD EPYC, Intel Xeon).", "r²SCAN+rVV10 force constants in VASP, 4 runs (96 to 104 atoms): 574 to 851 s each on 16 vCPUs (AMD EPYC).", "r²SCAN+rVV10 elastic constants in VASP, 6 runs (96 to 104 atoms): 923 to 1,306 s each on 16 vCPUs (AMD EPYC).", "HSE06 levels in VASP, 4 runs (96 to 104 atoms): 123 to 216 s each on 16 vCPUs (AMD EPYC, Intel Xeon).", "r²SCAN optical spectrum in VASP, 4 runs (96 to 104 atoms): 637 to 769 s each on 16 vCPUs (AMD EPYC)."]}